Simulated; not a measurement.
{"formula": "Ta4RhSi", "space_group": "P4/mcc", "property": "relaxed structure and formation energy", "method": {"name": "r²SCAN", "program": "our DFT code", "known_error": "On alloys and other crystals with few anions or none in our tests, it missed measured formation enthalpies by 0.05 eV per atom and volumes by 1.5% on average. Its competing phases and elements may have used any of our builds. Put on one zero, their energies agreed within 0.13 meV per atom in nine of ten, but about one magnetic run in fifty ended in another state."}, "notes": ["A learned potential took the relaxation's first steps, and DFT finished it. No distortion of lower symmetry was looked for, except any that an order of spins or orbitals brings, so the crystal may be unstable against one.", "The values with spin–orbit coupling rest on a further run, with no atom moved. All the others leave it out. In our tests on six compounds, our DFT code and VASP differed by 0.01 eV per atom on average in the coupling's effect on the formation energy.", "The hull is built from a list of measured and predicted phases of these elements, in the same method. Most of those were relaxed by a learned potential and then loosely by DFT, which in a few left the potential's cell as it was.", "In our tests the cohesive energies of 22 transition metals missed by 0.4 eV per atom on average, and a compound carries its elements' errors in proportion.", "The states at the Fermi level are averaged over about 0.1 eV.", "The formation energy is relative to bcc Ta, fcc Rh and diamond Si.", "Our list of phases has no other structure of this formula, so none was compared."], "structure": {"cell": {"a": 6.252, "c": 5.096}, "sites": [["Ta", "8m", 0.1601, 0.3423, 0], ["Rh", "2a", 0, 0, 0.25], ["Si", "2c", 0.5, 0.5, 0.25]], "relaxed_in": "r²SCAN", "before_relaxation": {"source": "a calculated one from the Alexandria database", "space_group": "P4/mcc", "cell": {"a": 6.289, "c": 5.119}, "sites": [["Ta", "8m", 0.1599, 0.3433, 0], ["Rh", "2a", 0, 0, 0.25], ["Si", "2c", 0.5, 0.5, 0.25]]}}, "values": {"formation_energy_eV_per_atom": -0.425, "energy_above_hull_meV_per_atom": 98, "cohesive_energy_eV_per_atom": 7.41, "band_gap_eV": 0.0, "states_at_fermi_level_per_eV_per_atom": 1.01, "unenhanced_sommerfeld_coefficient_mJ_per_K2_per_mol_of_atoms": 2.38, "density_g_per_cm3": 14.25, "volume_Å3_per_atom": 16.6, "magnetic_order": "none", "formation_energy_with_spin_orbit_eV_per_atom": -0.44, "band_gap_with_spin_orbit_eV": 0.0, "states_at_fermi_level_with_spin_orbit_per_eV_per_atom": 0.94, "dimensions_of_bonding": 3, "is_polar": false, "nearest_neighbours_Å": {"Rh–Rh": 2.55, "Si–Si": 2.55, "Ta–Si": 2.67}, "neighbours": {"Ta": "2 Si at 2.67 Å, 2 Rh at 2.68 Å and 11 Ta at 2.81 to 3.34 Å", "Rh": "2 Rh at 2.55 Å and 8 Ta at 2.68 Å", "Si": "2 Si at 2.55 Å and 8 Ta at 2.67 Å"}, "lowest_mixture_of_other_formulas": [{"formula": "Ta3Rh", "space_group": "Pm-3n", "share_of_atoms": 0.545, "formation_energy_eV_per_atom": -0.364, "structure_is_by_analogy": true}, {"formula": "Ta5Si3", "space_group": "I4/mcm", "share_of_atoms": 0.364, "formation_energy_eV_per_atom": -0.669, "structure_is_from": "the Materials Project"}, {"formula": "TaRhSi", "space_group": "Pnma", "share_of_atoms": 0.091, "formation_energy_eV_per_atom": -0.89, "structure_is_from": "the Materials Project"}], "energy_above_that_mixture_meV_per_atom": 98}, "notes_on_the_results": {"notes": ["No lower state came from starting with parallel or opposed spins."]}, "run_times": {"relaxation_and_ground_state": ["The learned potential PET-MAD, first guess at the structure, which DFT may not use (12 atoms): 17 s on 4 vCPUs (AMD EPYC).", "Our DFT code, r²SCAN single point, 14 runs (12 atoms): from 11 s (160 k-points, light settings) to 49 s (160 k-points, spin-polarised, light settings) on 4 vCPUs (Intel Xeon), summing to 6.5 min.", "Our DFT code, r²SCAN single point, 4 runs (spin-polarised, light settings): from 11 s (24 atoms, 80 k-points) to 20 s (12 atoms, 160 k-points) on 16 vCPUs (Intel Xeon), summing to 66 s.", "Our DFT code, r²SCAN relaxation (12 atoms, 180 k-points, 5 steps): 9 s on 16 vCPUs (Intel Xeon).", "Our DFT code, r²SCAN single point with band energies (12 atoms, 250 k-points, bands at 115 k-points): 18 s on 16 vCPUs (Intel Xeon).", "Our DFT code, r²SCAN single point with density of states (12 atoms, 108 k-points, 864-point k-mesh for the density of states): 30 s on 4 vCPUs (Intel Xeon).", "Our DFT code, r²SCAN+SOC single point with density of states (12 atoms, 108 k-points, 864-point k-mesh for the density of states): 50 s on 16 vCPUs (Intel Xeon).", "Together these used 67 vCPU-minutes."]}}